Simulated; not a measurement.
{"formula": "Na2CaPuSe4", "space_group": "P2/m", "property": "magnetic ordering temperature, exchange couplings and magnons", "method": {"name": "r²SCAN+rVV10 fit to collinear orders' energies, with a classical Monte Carlo", "program": "The DFT code and UppASD 6.0.2", "known_error": "Our tests had too few crystals with such spins to give its error."}, "notes": ["These values belong to the calculated collinear order, which may well not be the real one, and another order would have others.", "The couplings are from the energies of collinear orders, with the relaxed crystal held. 20 runs were made, in cells of up to 32 atoms. The k-meshes have 24 to 60 points.", "The Curie–Weiss temperature is much rougher than an ordering temperature, and can have the wrong sign where couplings compete.", "With the same couplings, quantum spins S would have mean-field and Curie–Weiss temperatures (S + 1)/S times as large as these classical ones.", "The remaining notes are on the crystal's structure and ground state.", "A partly filled 5f shell has several states in r²SCAN, and a calculation can end in one that is up to 0.1 eV per atom above the lowest, with another gap and another ranking of the magnetic orders.", "r²SCAN puts the filled 5f levels of plutonium too high and the empty ones too low, so the real gap may be much wider than r²SCAN's.", "r²SCAN+rVV10 can choose the wrong magnetic order, or give one to a crystal that really has none."], "caution": "Some of these results are doubtful; see the notes after them.", "values": {"neel_temperature_K": null}, "structure": {"cell": {"a": 7.179, "b": 4.196, "c": 7.215, "beta": 109.13}, "sites": [["Na", "1a", 0, 0, 0], ["Na", "1e", 0.5, 0.5, 0], ["Ca", "1f", 0, 0.5, 0.5], ["Pu", "1g", 0.5, 0, 0.5], ["Se", "2m", 0.2575, 0, 0.7337], ["Se", "2n", 0.2657, 0.5, 0.2678]], "relaxed_in": "r²SCAN+rVV10", "starting_structure": "a calculated one from the Alexandria database"}, "ground_state": {"method": "r²SCAN+rVV10", "program": "dft", "energy_above_hull_meV_per_atom": 12, "magnetic_order": "antiferromagnetic"}, "notes_on_the_results": {"notes": ["The fit is too poor for any of the figures below to be given as a value. Such a misfit comes from couplings of more than two spins, from orbitals that are filled differently in different orders, or from longer couplings than could be fitted.", "They are fitted to E = −Σ J e·e over pairs of unit vectors, so a positive J favours parallel spins. There are 7 couplings, out to 8.4 Å, which take in those of longer bonds. Of the couplings, 3 are too small to tell from none, and taken as none. The fit misses the energies by 5.5 meV per spin, where those energies span 58 meV per spin. The spins are Pu 4.0 μB, by the orders' net moments. Spin–orbit coupling is left out, and the functional describes the f moments of Pu badly, so what follows may be far from the truth.", "The chief couplings in meV, each with the first atom's number of such neighbours and how their spins lie: Pu–Pu −11.9 (2 at 4.20 Å, opposed), +10.7 (2 at 7.18 Å, parallel), +6.6 (4 at 8.31 Å, opposed), −8.0 (2 at 8.39 Å, parallel).", "All of one atom's couplings add up to: Pu +2.79 meV. In such a sum each counts as positive where it favours this order. In the model, parallel spins lie 2.6 meV per spin below this order, with the structure held.", "Cooled in UppASD, the model ends in a spiral or canted state, 17 meV per spin below this order. That gain is 92.5% of the cooled state's energy. In that state the Pu–Pu pairs at 8.31 Å that are opposed in this order have a mean cosine of 0.00, and the Pu–Pu pairs at 8.39 Å that are parallel in this order have a mean cosine of −1.00.", "In a classical Monte Carlo (UppASD) the cooled state orders at 29 K, against 144 K in mean field. That state isn't the collinear order that was calculated. In two directions or three the order has next to no stiffness against a slow twist, since its couplings are weak there, or cancel. The Monte Carlo's figure then rests on what little holds the order together, and on the shape of the sample that was simulated, so it isn't given as a value. Whether and where the real crystal orders would also depend on quantum fluctuations and on the anisotropy, which is left out. The Curie–Weiss temperature is +31 K for these classical spins.", "The remaining notes are on the crystal's structure and ground state.", "The ground state's moments on plutonium are the spins alone, without the orbital moments that spin–orbit coupling brings. The real moments on plutonium, and their order, may be quite different, or they may vanish."]}, "run_times": {"this_property": ["r²SCAN+rVV10 single point, 20 runs (spin-polarised): from 47 s (16 atoms, 48 k-points) to 3.6 min (32 atoms, 32 k-points) on 16 vCPUs (Intel Xeon), summing to 32 min.", "UppASD, classical Heisenberg Monte Carlo temperature scan with the model's ground state (2 spins and 10 couplings per cell, supercells of some thousands of spins): 41 s on 16 vCPUs (AMD EPYC).", "Together these used 8.8 vCPU-hours."]}}